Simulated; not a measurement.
{"formula": "HfPd4Zn2Sn", "space_group": "P4/mmm", "property": "plasma frequency and Fermi velocity", "method": {"name": "r²SCAN", "program": "The DFT code and BoltzTraP2 26.3.1", "known_error": "In our tests on 28 metals, its plasma frequencies missed the measured ones by 13% in the median and were mostly too high, most of all in the magnets Fe and FeSn, at 1.7 and 2.6 times the measured."}, "notes": ["BoltzTraP2 interpolated the bands from 165 irreducible k-points. The sums over the Fermi surface are at 300 K, without spin–orbit coupling. The plasma frequency is Drude's, unscreened. All electrons are taken to have one mean free path λ, which isn't calculated. Correlations that make electrons heavier are left out."], "structure": {"cell": {"a": 4.547, "c": 6.193}, "sites": [["Hf", "1a", 0, 0, 0], ["Pd", "4i", 0, 0.5, 0.2525], ["Zn", "1b", 0, 0, 0.5], ["Zn", "1c", 0.5, 0.5, 0], ["Sn", "1d", 0.5, 0.5, 0.5]], "relaxed_in": "r²SCAN", "starting_structure": "a calculated one from the Open Quantum Materials Database"}, "values": {"plasma_frequency_eV": 5.31, "rms_fermi_velocity_1e5_m_per_s": 5.96, "resistivity_times_mean_free_path_1e-16_ohm_m2": 11.8, "lowest_plasma_frequency_eV": 4.53, "highest_plasma_frequency_eV": 5.66, "resistivity_times_mean_free_path_along_best_axis_1e-16_ohm_m2": 10.7, "resistivity_times_mean_free_path_along_worst_axis_1e-16_ohm_m2": 14.5}, "ground_state": {"method": "r²SCAN", "program": "dft", "energy_above_hull_meV_per_atom": 122, "magnetic_order": "none"}, "notes_on_the_results": {"notes": ["The plasma frequency is 5.66 eV in the ab plane and 4.53 along c, with a root mean square of 5.31. On their own k-mesh, these sums have 0.49 states per eV and atom at the Fermi level.", "The resistivity times λ is 10.7 × 10⁻¹⁶ Ω m² in the ab plane and 14.5 along c, with a harmonic mean of 11.8."]}, "run_times": {"this_property": ["r²SCAN single point with band energies, 2 runs (8 atoms, 360 k-points): 23 s (bands at 70 k-points) and 37 s (bands at 165 k-points) on 4 vCPUs (Intel Xeon).", "r²SCAN single point with band energies (8 atoms, 360 k-points, bands at 320 k-points): 36 s on 16 vCPUs (Intel Xeon).", "BoltzTraP2, band interpolation and Boltzmann transport, 2 runs (8 atoms, 4 bands): 9 s (165 irreducible k-points) and 12 s (70 irreducible k-points) on 4 vCPUs (AMD EPYC).", "Together these used 15 vCPU-minutes."]}}